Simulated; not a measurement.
{"formula": "Mn4CuAlC2", "space_group": "P-6m2", "property": "plasma frequency and Fermi velocity", "method": {"name": "r²SCAN", "program": "The DFT code and BoltzTraP2 26.3.1", "known_error": "In our tests on 28 metals, its plasma frequencies missed the measured ones by 13% in the median and were mostly too high, most of all in the magnets Fe and FeSn, at 1.7 and 2.6 times the measured."}, "notes": ["BoltzTraP2 interpolated the bands from 306 irreducible k-points. The sums over the Fermi surface are at 300 K, without spin–orbit coupling. The plasma frequency is Drude's, unscreened. All electrons are taken to have one mean free path λ, which isn't calculated. Correlations that make electrons heavier are left out.", "These are the figures of the magnetic order that is given, and can change much with that order.", "The remaining notes are on the crystal's structure and ground state.", "r²SCAN can give a metal moments that are too large, or that the real one lacks, and can choose the wrong order."], "structure": {"cell": {"a": 2.851, "c": 12.659}, "sites": [["Mn", "2g", 0, 0, 0.3336], ["Mn", "2h", "1/3", "2/3", 0.1609], ["Cu", "1a", 0, 0, 0], ["Al", "1d", "1/3", "2/3", 0.5], ["C", "2i", "2/3", "1/3", 0.2478]], "relaxed_in": "r²SCAN", "starting_structure": "a calculated one from the Open Quantum Materials Database"}, "values": {"plasma_frequency_eV": 1.71, "rms_fermi_velocity_1e5_m_per_s": 2.36, "resistivity_times_mean_free_path_1e-16_ohm_m2": 42.6, "lowest_plasma_frequency_eV": 1.18, "highest_plasma_frequency_eV": 1.92, "resistivity_times_mean_free_path_along_best_axis_1e-16_ohm_m2": 32.8, "resistivity_times_mean_free_path_along_worst_axis_1e-16_ohm_m2": 105}, "ground_state": {"method": "r²SCAN", "program": "dft", "energy_above_hull_meV_per_atom": 58, "magnetic_order": "antiferromagnetic"}, "notes_on_the_results": {"notes": ["The plasma frequency is 1.92 eV in the ab plane and 1.18 along c, with a root mean square of 1.71. On their own k-mesh, these sums have 0.22 states per eV and atom at the Fermi level.", "The resistivity times λ is 32.8 × 10⁻¹⁶ Ω m² in the ab plane and 105 along c, with a harmonic mean of 42.6."]}, "run_times": {"this_property": ["r²SCAN single point with band energies, 5 runs (16 atoms, 578 k-points, spin-polarised): from 22 s (bands at 112 k-points) to 2.1 min (bands at 320 k-points) on 16 vCPUs, summing to 5.0 min.", "BoltzTraP2, band interpolation and Boltzmann transport, 3 runs (16 atoms, 12 bands): from 11 s (60 irreducible k-points) to 12 s (306 irreducible k-points) on 4 vCPUs (Intel Xeon), summing to 34 s.", "Together these used 82 vCPU-minutes."]}}